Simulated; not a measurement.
{"formula": "La2MgSi3", "space_group": "Fmmm", "property": "optical response and colour of a metal", "method": {"name": "r²SCAN", "program": "dft", "known_error": "In our tests on 21 metals, its reflectance near 633 nm missed the measured one by 4 percentage points in the median, but by 19 to 28 in copper, TiN and AuAl₂, and in an earlier test by 38 in VN."}, "notes": ["The spectrum is that of independent particles, without local fields or spin–orbit coupling. The free electrons' damping isn't calculated, but taken as 0.1 eV. The transitions between bands are smeared by 0.1 eV, and their lifetimes, which would smooth peaks and dips, are left out.", "A reflectance is a flat surface's at normal incidence, and the colour is that of its mirror reflection in daylight. They and ε are means over polarisations. The film is free-standing and has that mean ε, and the sunlight is AM1.5G. The sphere is far smaller than the wavelength, and a value for a range is a mean over photon energy. The dip is the lowest clear local minimum from 390 to 750 nm, and its place is only rough.", "r²SCAN misplaces the f levels of La, so the transitions from or to them are unreliable.", "The lowest plasmon is taken as the first energy at which ε₁ rises through zero with an ε₂ under 2, or under 5 if that zero is sharp. The strongest peak of energy loss can lie far higher. Over 8 eV ε₁ often grazes zero, so the plasmon can be many eV wide, and another zero could have counted. Its energy hasn't been tested against measurement."], "values": {"unscreened_plasma_energy_of_free_electrons_eV": 2.47, "least_unscreened_plasma_energy_over_polarisations_eV": 2.18, "polarisation_of_plasmon_and_onset": "along c", "lowest_plasmon_eV": 13.47, "interband_onset_eV": null, "reflectance_percent": {"450 nm": 44, "550 nm": 44, "633 nm": 42, "650 nm": 43}, "permittivity_at_633_nm": {"ε1": 2.7, "ε2": 12}, "dip_in_reflectance": {"wavelength_nm": 500, "reflectance_percent": 40}, "interband_ε2": {"0.5 eV": 57, "0.75 eV": 40, "1 eV": 33, "1.25 eV": 27, "1.5 eV": 19, "2 eV": 13, "3 eV": 14, "5 eV": 7.6}, "colour_CIELAB": {"L*": 72, "a*": 1, "b*": -1, "C*": 1}, "sunlight_absorbed_by_an_opaque_piece_percent": 47, "daylight_through_a_10_nm_film_percent": 33, "width_of_hyperbolic_range_eV": 0.0, "absorption_of_a_small_sphere_in_water_um2_per_um3": {"400 to 700 nm": 16, "700 to 1350 nm": 6.7}, "mean_interband_ε2_from_800_to_2500_nm": 33}, "structure": {"cell": {"a": 8.537, "b": 8.887, "c": 14.728}, "sites": [["La", "8f", 0.25, 0.25, 0.25], ["La", "8h", 0, 0.2418, 0], ["Mg", "8i", 0, 0, 0.3349], ["Si", "8i", 0, 0, 0.1617], ["Si", "16n", 0.2422, 0, 0.0805]], "relaxed_in": "r²SCAN", "starting_structure": "a calculated one from the Alexandria database"}, "ground_state": {"method": "r²SCAN", "program": "dft", "energy_above_hull_meV_per_atom": 69, "magnetic_order": "none"}, "notes_on_the_results": {"notes": ["The free electrons' plasma energy is 2.47 eV (2.4 along a, 2.2 along b and 2.8 along c). The plasmon is given for light polarised along c, where the crystal conducts best. That polarisation's ε₁ first rises through zero at 0.91 eV, but with an ε₂ of 33 that is too damped to count as a plasmon. The lowest zero that is sharp, or has little loss, is the plasmon at 13.47 eV.", "For light polarised along c, the ε₂ of the transitions between bands is already over 1 at 0.3 eV, the lowest energy that is looked at, so no onset is given. A clear window, in which it stays under 1 just above the plasmon, is looked for only where the plasmon lies under 5 eV.", "At 633 nm, depending on the polarisation, it reflects 42% along a, 41% along b and 44% along c, a contrast of 3 points.", "The absorption of a small sphere of it in water has no strong, clear peak between 0.5 and 5 eV, but rises to 70 μm² per μm³ by 5 eV. The sphere's plasmon needs ε₁ near −3.5 and a small ε₂.", "From 3.40 eV to 4.39 eV, ε₁ is negative for one polarisation and positive for another, and that is the widest of several such stretches. But to count as hyperbolic it has to be larger in size than ε₂ in both, and no such range is 0.05 eV wide. Within that stretch it comes nearest at 3.92 eV, where ε is −4.7 + 12i along a, 3.6 + 10i along b and −4.6 + 12i along c."]}, "run_times": {"this_property": ["r²SCAN single point with independent-particle optics (12 atoms, 200 k-points, 100-point k-mesh for the optics, 172 bands, k·p interpolation between the k-points): 2.1 min on 4 vCPUs (AMD EPYC)."]}}